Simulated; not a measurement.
{"formula": "MoFeRhPt", "space_group": "I-4m2", "property": "magnetocrystalline anisotropy and orbital moments", "method": {"name": "r²SCAN with spin–orbit coupling, in the projected form, by second variation, summed by tetrahedra", "program": "dft", "known_error": "On 20 ferromagnetic metals in our tests, given their measured structures and orders, it had the measured easy direction for 16 and the anisotropy constant within a factor of two for 10, but another order can reverse its sign. r²SCAN has no unique form for spins that can tilt. On 60 random magnets with small cells, in the DFT code but with smearing, older PAW data and coarser k-meshes, the spin–orbit part in its multicollinear form, which we trust less, differed from the projected form's by a median of 21%, and had the other sign for 6. In the projected form, second variation came within 10% of self-consistent runs for 56 of the 58 of those that had both."}, "notes": ["With so heavy an element, second variation can be a third off a self-consistent result.", "The anisotropy is for 0 K, and includes the dipolar energy. We haven't tested the orbital moments against measurements.", "The remaining notes are on the crystal's structure and ground state.", "r²SCAN puts the magnetic metals Cr, Fe and Co too low in energy beside many of their compounds, so one that has been made can seem unstable, most of all where that element is among its competing phases.", "r²SCAN can give a metal moments that are too large, or that the real one lacks, and can choose the wrong order."], "values": {"anisotropy_constant_MJ_per_m3": -0.69, "anisotropy_energy_meV_per_magnetic_atom": -0.24, "easy_plane_at_right_angles_to": "c", "direction_is_clear_of_the_k_point_error": true, "field_that_turns_it_out_of_the_plane_T": 3.4, "spin_magnetisation_T": 0.52, "orbital_moments_μB": {"spins along c": {"Mo": 0.016, "Fe": 0.056, "Rh": 0.004, "Pt": 0.014}, "spins along a": {"Mo": 0.005, "Fe": 0.06, "Rh": 0.007, "Pt": 0.014}}}, "structure": {"cell": {"a": 3.838, "c": 7.672}, "sites": [["Mo", "2a", 0, 0, 0], ["Fe", "2b", 0, 0, 0.5], ["Rh", "2c", 0, 0.5, 0.25], ["Pt", "2d", 0, 0.5, 0.75]], "relaxed_in": "r²SCAN", "starting_structure": "a calculated one from the Alexandria database"}, "ground_state": {"method": "r²SCAN", "program": "dft", "energy_above_hull_meV_per_atom": 43, "magnetic_order": "ferrimagnetic"}, "notes_on_the_results": {"notes": ["Spin–orbit coupling is added to the collinear state by second variation. In r²SCAN the spin moments within atomic spheres are Mo −0.57, Fe 3.06, Rh 0.15, Pt 0.06 μB. The magnetic atoms are taken to be those of Fe.", "The spins lie in the plane at right angles to c. Along c they cost 0.244 meV per magnetic atom more, so K = −0.69 MJ/m³, to within about 0.10 from the k-points and how they are summed.", "In meV per magnetic atom, the energy along a less that along c is made of −0.239 from spin–orbit coupling in second variation with smearing, −0.022 from removing the smearing and +0.017 from the dipolar fields between the atoms (without a sample's shape). Half the change in each element's spin–orbit energy is Mo +0.334, Fe −0.066, Rh −0.186, Pt −0.249. That splits what two elements cause together equally between them, and would add up to the first part if second order were exact.", "Orbital moments are means over a site's atoms, projected on orthogonalised (Löwdin) atomic orbitals, in second variation, and positive where parallel to the atom's spin.", "As a magnet it has no easy axis, and so no magnetic hardness.", "The dipolar part is summed over the spin density of the run without spin–orbit coupling. It leaves out each atom's field on itself, taking an atom to be all the points that lie nearest to it. With touching spheres as the atoms, it would be +0.018 meV per magnetic atom, in place of +0.017.", "In its projected form, r²SCAN sees the spin density only along the direction that is being tested, so a tilt of the spins away from that direction has no exchange field.", "The finest k-mesh has 23,328 points. The directions' energies are summed on it by tetrahedra, which have no smearing but converge more slowly with the k-mesh. The density, the spin and orbital moments and the elements' shares have a Gaussian smearing of 0.1 eV. The PAW data and the cutoff, of 627 eV, are the defaults of the DFT code."]}, "run_times": {"this_property": ["r²SCAN single point (4 atoms, 864 k-points, spin-polarised): 24 s on 4 vCPUs (Intel Xeon).", "NumPy and SciPy, dipolar sum over the spin density: 2 s on 4 vCPUs (Intel Xeon).", "r²SCAN single point with force-theorem magnetic anisotropy, continued from the converged state, 2 runs (4 atoms, 864 k-points, spin-polarised): 3.5 min (6,912-point k-mesh for the non-self-consistent bands) and 6.1 min (23,328-point k-mesh for the non-self-consistent bands) on 4 vCPUs (Intel Xeon).", "Together these used 40 vCPU-minutes."]}}